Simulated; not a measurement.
{"formula": "Ca2RhAl3", "space_group": "P6_3/mmc", "property": "electric field gradients and quadrupole couplings", "method": {"name": "r²SCAN", "program": "dft", "known_error": "In our tests on 74 crystals, 83 quadrupole couplings of various elements lay typically 10% from the measured ones, and within 25% four times in five, though small ones can be far off."}, "notes": ["The gradients are for atoms at rest. Vzz is the tensor's principal value of largest size. A coupling is the size of eQVzz/h, for the isotope's tabulated quadrupole moment Q (Stone, IAEA, INDC(NDS)-0833, 2021)."], "caution": "Some of these results are doubtful; see the notes after them.", "values": {"sites": {"Ca": {"Vzz_1e21_V_per_m2": 2.0, "asymmetry": 0.0, "isotope": "43Ca", "quadrupole_coupling_size_MHz": 1.97, "highest_NQR_line_MHz": 0.422}, "Rh": {"Vzz_1e21_V_per_m2": -3.1, "asymmetry": 0.0}, "Al": {"Vzz_1e21_V_per_m2": -1.99, "asymmetry": 0.24, "Vzz_axis": "along c", "isotope": "27Al", "quadrupole_coupling_size_MHz": 7.05, "highest_NQR_line_MHz": 2.09}}}, "structure": {"cell": {"a": 5.568, "c": 8.801}, "sites": [["Ca", "4f", "1/3", "2/3", 0.0551], ["Rh", "2a", 0, 0, 0], ["Al", "6h", 0.8402, 0.6804, 0.25]], "relaxed_in": "r²SCAN", "starting_structure": "a calculated one from the Open Quantum Materials Database"}, "ground_state": {"method": "r²SCAN", "program": "dft", "energy_above_hull_meV_per_atom": 1, "magnetic_order": "none"}, "notes_on_the_results": {"notes": ["By Löwdin's projections, Al's p orbital along the axis of Vzz holds 0.91 electrons, and the two across it 0.75 each on average. These counts move charge from anions to cations, so they compare only between sites with like neighbours, and to about 0.03 electron. In our tests an imbalance of under 0.2 electron followed the gradient poorly.", "At Ca and Rh, a coarser mesh of k-points may change the gradient by up to a quarter, or by 0.04 × 10²¹ V/m² where it is small."]}, "run_times": {"this_property": ["r²SCAN single point with electric field gradients (12 atoms, 1,152 k-points): 10 s on 16 vCPUs (AMD EPYC).", "r²SCAN single point with electric field gradients (12 atoms, 486 k-points): 12 s on 4 vCPUs (AMD EPYC).", "r²SCAN single point (12 atoms, 486 k-points): 16 s on 4 vCPUs (AMD EPYC).", "Together these used 4.5 vCPU-minutes."]}}